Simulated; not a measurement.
{"formula": "RbFeSe2", "space_group": "C2/c", "property": "magnetic ground state among collinear orders", "method": {"name": "r²SCAN+rVV10", "program": "dft", "known_error": "On insulators without a U in our tests, it told rightly whether a magnet has a net moment or is an antiferromagnet in 124 of 135, missed measured ordered moments by 0.4 μB on average, and gave an order to 9 of 22 that really have none. Its competing phases and elements may have used one too. Put on one zero, their energies agreed within 0.13 meV per atom in nine of ten, but about one magnetic run in fifty ended in another state."}, "notes": ["The moments are spins alone, and a site's is that within a sphere whose radius is about 0.4 of its atom's shortest bond.", "Without a U, the gap in r²SCAN+rVV10 of a compound with moments on an open d shell can be several times too narrow."], "caution": "Some of these results are doubtful; see the notes after them.", "structure": {"cell": {"a": 7.384, "b": 11.986, "c": 5.688, "beta": 112.84}, "sites": [["Rb", "4e", 0, 0.141, 0.25], ["Fe", "4e", 0, 0.5025, 0.25], ["Se", "8f", 0.1962, 0.3893, 0.1027]], "relaxed_in": "r²SCAN+rVV10", "starting_structure": "a calculated one from the Materials Project"}, "values": {"magnetic_order": "antiferromagnetic", "kind_of_order_is_decided_in_this_method": true, "net_moment_μB_per_formula_unit": 0.0, "site_moments_μB": {"Fe": [3.34, -3.34]}, "list_of_orders": [{"order": "the ground state's order (spins opposed in all of the Fe–Fe pairs at 2.84 Å, all at 6.81 Å and all at 6.98 Å)", "energy_meV_per_magnetic_atom": -541}, {"order": "spins opposed in all of the Fe–Fe pairs at 2.84 Å, all at 6.81 Å and none at 6.98 Å", "energy_meV_per_magnetic_atom": -540}, {"order": "spins opposed in all of the Fe–Fe pairs at 2.84 Å, none at 6.81 Å and half at 6.98 Å", "energy_meV_per_magnetic_atom": -530}, {"order": "spins opposed in half of the Fe–Fe pairs at 2.84 Å, half at 6.81 Å and half at 6.98 Å", "energy_meV_per_magnetic_atom": -236}, {"order": "parallel spins", "energy_meV_per_magnetic_atom": 0}]}, "measured": ["The measured magnetic order is antiferromagnetic, in a collinear pattern, from the magnetic susceptibility, on a single crystal (Seidov et al., Physical Review B, 2016).", "The measured ordered moment of its Fe atoms is 2.66 μB, by neutron diffraction (quoted by Seidov et al., Bulletin of the Russian Academy of Sciences: Physics, 2017).", "A real order can be non-collinear, or repeat over a longer distance than any of the few arrangements that are calculated.", "An ordered moment that is measured by neutrons includes the orbital part, and in an antiferromagnet is lowered by zero-point fluctuations of the spins, while a calculated one is the spin within a sphere."], "ground_state": {"method": "r²SCAN+rVV10", "program": "dft", "energy_above_hull_meV_per_atom": 0}, "notes_on_the_results": {"notes": ["By their coarse meshes of k-points, the list's energies can be several meV off.", "Spins are opposed in all of the Fe–Fe pairs at 2.84 Å. The spins form alternating (001) layers, 2.6 Å apart.", "This is the lowest state found from 19 collinear starts. The list's distances and energies, per Fe, are from rougher runs with fewer k-points, on one structure close to the final one. With the two compared states relaxed and with the full k-points, this state lies 524 meV per Fe below parallel spins. The list leaves out further states, from +76 up. In the list, the state at 0 is a metal.", "Parallel spins stay a metal, where this order has a gap. They may have missed a filling of the orbitals that would give them one too, so the difference between the two may not be a coupling of the spins."]}}